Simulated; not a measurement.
{"title": "The binding of Co–Mn pairs in Cu", "host": {"structure": "face-centred cubic", "space_group": "Fm-3m (225)", "sites_in_the_supercell": 108, "its_shortest_side_Å": 10.7}, "method": "Plane-wave PAW DFT in VASP 6.6.1, at 0 K and with no zero-point energy, in one periodic supercell of the ideal crystal. The learned potential PET-MAD proposed starts, and r²SCAN relaxed them. PBEsol and RPBE are single points on those structures, scaled to each one's own volume, and might themselves prefer others. All three share r²SCAN's corrections for a denser k-mesh and for elastic images. Relaxations were at a fixed lattice, at 420 eV on a 2×2×2 shifted mesh. The pairs' began shaken, and any symmetry that they nearly ended with was then made exact. The guests' values are from final single points at 500 eV, on a 4×4×4 shifted mesh, with Gaussian smearing of 0.2 eV extrapolated to none. The denser mesh is 6×6×6 shifted, with r²SCAN's density held, so VASP warns of its stress and forces, which aren't used. The potential relaxed 16 placings of the pair, and r²SCAN 3 of those: the nearest few, and the potential's lowest. So a lower form, or a bound one further apart, can have been missed. Alone, Co and Mn were relaxed with spin. The pairs were relaxed with spin, with their two moments both parallel and opposed. A run with spin began with a few cycles of PBEsol+U, which aren't meant to converge, so that its moments started full. No value has a U.", "definitions": "A binding energy is the total energy of the two lone guests' cells, less that of the pair's cell and the perfect one, so it's positive where they attract. It's corrected for each cell's elastic energy with its periodic images, by point dipoles in an anisotropic continuum, from r²SCAN's stresses and stiffness in all three methods. Each guest is on the site that r²SCAN found lowest for it alone, of those listed as tried, and may shift in a pair. Only the lowest place of each sort is given, and another, such as a second kind of void, can lie within 0.03 eV. The host lacks only the atoms that the guests replace. No further vacancy, antisite or third guest takes part, and nothing precipitates, though any of those may lie far lower. Spins are collinear, with no spin–orbit coupling. A relaxation volume is that by which the free crystal would swell, and a moment is that in the atom's own sphere. A guest's neighbours are the host's atoms up to 0.35 Å beyond its nearest. A lone guest's offset of under 0.1 Å from its site may only be left from a shaken start.", "lab_check": "Pairs of two substitutional guests narrowly missed one of our marks against measurements. For five first-neighbour pairs of In in Cu and Ag, measured by perturbed angular correlation (tabulated by Baumvol et al., Phys. Rev. B 22, 5115), r²SCAN's mean error is 0.032 eV, or 29% of their mean binding, where the mark was 30%. But its mean error in their differences is 78% of the mean difference, where the mark was 70%. The sign is right in those five, and in five of six others of In in Ag (measured by Sternik and Królas). The sixth, In–Mn, attracts in the lab, while r²SCAN finds next to no binding. No other host, and no non-metal guest, was checked.", "known_errors": "The cell's size is probably the largest error. Going from 108 to 256 atoms moved r²SCAN's binding energy of the closest pair by 0.004 eV (2%) for Al–Al in Cu and 0.005 (10%) for Cu–Cu in Al, but by 0.08 (48%) for Ti–O in Al, whose greatest fell by 0.06 (60%). So one of under about 0.1 eV may be the cell's, even where the methods agree. Relaxing at the coarser settings can leave 0.02 eV, which is 20% of a weak binding of 0.1 eV. In five cases, denser meshes moved r²SCAN's by up to 0.024 eV (at most 14% of a case's largest), and the other two methods', with the shared correction, by up to 0.04 (at most 42%). In two, a higher cutoff with harder datasets moved them by up to 0.008 eV (5%). Those tests moved a lone guest's relaxation volume by up to 1.3 Å³ (20%). A harder search with the same potential, from another seed, found no lower pair in 6 of 6 cases. All these tests were in Al or Cu, but for one of the self-consistent mesh in Mo. Halving the smearing moves a binding energy by 0.005 eV on average (5% of a weak one), and by up to 0.025. No second code has repeated these values.", "host's_volume_per_atom_Å³": {"r²SCAN": 11.39, "PBEsol": 11.31, "RPBE": 12.41}, "lone_guests_in_r²SCAN": {"Co": {"site": "in place of Cu", "neighbours_Å": "12 Cu at 2.53", "off_its_site_Å": 0.0, "Bader_charge": 0.2, "moment_μB": 1.87, "relaxation_volume_Å³": 0.6, "principal_elastic_dipoles_eV": [0.6, 0.6, 0.6]}, "Mn": {"site": "in place of Cu", "neighbours_Å": "12 Cu at 2.56", "off_its_site_Å": 0.0, "Bader_charge": 0.72, "moment_μB": 3.93, "relaxation_volume_Å³": 3.6, "principal_elastic_dipoles_eV": [3.7, 3.7, 3.7]}}, "pairs": [{"distance_Å": 2.56, "binding_energy_eV": {"r²SCAN": 0.046, "PBEsol": 0.189, "RPBE": 0.152}, "of_which_the_corrections_eV": {"for_images": 0.0, "to_the_densest_mesh": 0.002}, "r²SCAN": {"their_sites'_distance_Å": 2.53, "shared_neighbours": 4, "change_in_relaxation_volume_Å³": -0.4, "host's_largest_move_Å": 0.04, "Co": {"neighbours_Å": "1 Cu at 2.52, 6 Cu at 2.53, 4 Cu at 2.56", "off_its_site_Å": 0.03, "Bader_charge": 0.13, "moment_μB": 1.87}, "Mn": {"neighbours_Å": "11 Cu at 2.56", "off_its_site_Å": 0.01, "Bader_charge": 0.7, "moment_μB": 3.88}, "other_orders_of_the_moments": [{"moments_μB": [1.8, -3.92], "eV_above": 0.05}]}}, {"distance_Å": 3.57, "binding_energy_eV": {"r²SCAN": 0.012, "PBEsol": 0.033, "RPBE": 0.034}, "of_which_the_corrections_eV": {"for_images": 0.001, "to_the_densest_mesh": 0.0}, "r²SCAN": {"their_sites'_distance_Å": 3.57, "shared_neighbours": 4, "change_in_relaxation_volume_Å³": -0.1, "host's_largest_move_Å": 0.03, "Co": {"neighbours_Å": "8 Cu at 2.53, 4 Cu at 2.54", "off_its_site_Å": 0.0, "Bader_charge": 0.2, "moment_μB": 1.87}, "Mn": {"neighbours_Å": "12 Cu at 2.56", "off_its_site_Å": 0.0, "Bader_charge": 0.72, "moment_μB": 3.93}, "other_orders_of_the_moments": [{"moments_μB": [1.88, -3.93], "eV_above": 0.01}]}}, {"distance_Å": 4.38, "binding_energy_eV": {"r²SCAN": 0.014, "PBEsol": 0.051, "RPBE": 0.043}, "of_which_the_corrections_eV": {"for_images": 0.001, "to_the_densest_mesh": 0.001}, "r²SCAN": {"their_sites'_distance_Å": 4.37, "shared_neighbours": 2, "change_in_relaxation_volume_Å³": -0.2, "host's_largest_move_Å": 0.03, "Co": {"neighbours_Å": "2 Cu at 2.52, 8 Cu at 2.53, 2 Cu at 2.54", "off_its_site_Å": 0.01, "Bader_charge": 0.19, "moment_μB": 1.88}, "Mn": {"neighbours_Å": "12 Cu at 2.56", "off_its_site_Å": 0.0, "Bader_charge": 0.72, "moment_μB": 3.93}, "other_orders_of_the_moments": [{"moments_μB": [1.86, -3.93], "eV_above": 0.02}]}}], "greatest_binding_energy_of_these_eV": {"r²SCAN": 0.046, "PBEsol": 0.189, "RPBE": 0.152}, "the_methods'_agreement": {"the_closest_form": "attracts in r²SCAN, PBEsol and RPBE", "each_method's_lowest_form": "attracts in r²SCAN, PBEsol and RPBE", "methods_that_prefer_another_form_than_r²SCAN's_by_over_0.02_eV": "none"}, "pairing_constant": {"about": "The number of pairs over the product of the lone guests' numbers, all three counted per host atom, in a dilute solution at equilibrium. It's summed over the listed forms that bind, each by its number of orientations, and has no vibrational or magnetic entropy, so it's good only to an order of magnitude at best. It's less sure where a lone guest rattles on its site, as F does in Cu, whose 24 orientations could as well count as one. The guests may not move fast enough to reach it.", "log10_at_100_°C": {"r²SCAN": 2.0, "PBEsol": 3.6, "RPBE": 3.2}, "log10_at_400_°C": {"r²SCAN": 1.8, "PBEsol": 2.6, "RPBE": 2.4}}, "atoms_near_r²SCAN's_lowest_pair_Å": "Co 0.00 0.00 0.00; Mn 1.81 -1.81 0.00; Cu -1.78 1.78 0.00; Cu -1.78 -0.01 1.79; Cu 0.01 1.78 1.79; Cu -1.78 -0.01 -1.79; Cu 0.01 1.78 -1.79; Cu 1.81 1.77 0.00; Cu -1.77 -1.81 0.00; Cu 1.81 0.00 1.81; Cu 3.61 0.00 0.00; Cu 0.00 -3.61 0.00; Cu 1.81 0.00 -1.81; Cu -0.01 -1.81 1.81; Cu 3.62 -3.62 0.00; Cu -0.01 -1.81 -1.81; Cu 1.81 -3.62 1.81; Cu 1.81 -3.62 -1.81; Cu 3.62 -1.81 1.81; Cu 3.62 -1.81 -1.81", "run_times": ["a reference's energy against its size, by r²SCAN in VASP (1 atoms): 138 s on 32 vCPUs (AMD EPYC).", "a reference's energy against its size, by PBEsol in VASP (1 atoms): 50 s on 32 vCPUs (AMD EPYC).", "a reference's energy against its size, by RPBE in VASP (1 atoms): 55 s on 32 vCPUs (AMD EPYC).", "a relaxation by r²SCAN at the quick settings, in VASP, 9 runs (108 atoms): 539 to 5,241 s each on 32 vCPUs (AMD EPYC, Intel Xeon).", "the strained host, for its stiffness, by r²SCAN in VASP, 6 runs (1 atoms): 391 to 592 s each on 32 vCPUs (AMD EPYC).", "tests of the perfect cell for a distortion and a moment, by r²SCAN in VASP (108 atoms): 4,659 s on 32 vCPUs (AMD EPYC).", "a single point by r²SCAN at the final settings, and on a denser mesh with its density held, in VASP, 11 runs (108 atoms): 1,331 to 27,700 s each on 32 vCPUs (AMD EPYC, Intel Xeon).", "a search with the learned potential PET-MAD, 3 runs: 32 to 74 s each on 8 vCPUs (AMD EPYC, Intel Xeon).", "a single point by PBEsol at the final settings, in VASP, 6 runs (108 atoms): 366 to 10,452 s each on 32 vCPUs (AMD EPYC, Intel Xeon).", "a single point by RPBE at the final settings, in VASP, 6 runs (108 atoms): 449 to 13,705 s each on 32 vCPUs (AMD EPYC)."]}